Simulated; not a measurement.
{"material": "amorphous SiO₂/largely crystalline HfO₂ with an oxide layer of 75% Ca and 25% W", "family": "dipole layers between amorphous silica and largely crystalline hafnia", "design": {"dopant": "W", "codopant": "Ca", "share": 75}, "added_cations_1e14_per_cm2": {"Ca": 5.44, "W": 1.81}, "method": "Learned potentials made this structure. NEP89 quenched the two films, and PET-MAD relaxed them, and then, with every mass set to 25 u, melted the middle of the stack at 5000 K, held it at 3200 K for 4.5 ps, cooled it to 1400 K in 9 ps and then to 100 K, and relaxed it. r²SCAN at 500 eV (PAW, Γ point, dipole correction) then relaxed it for up to 12 steps, towards 0.12 eV/Å. Atoms tagged 0 stayed where the potentials put them, and those tagged 2 moved as one body. The undoped stacks' and crystalline oxides' values were calculated beforehand in the DFT code, with the same PAW files. A threshold shift is the vacuum step of a blank, which is the same stack with a layer of HfO₂, less this stack's.", "check_against_measurements": "This method missed its check: for six elements, differences between mean shifts were 0.32 V off, where 0.25 was allowed and predicting no change gives 0.44. That supports a large change's direction, and not its size. The other quantities are unchecked. No measured shift was compared for Ca. No measured shift was compared for W.", "limits": "There is no silicon channel, gate metal or fixed charge, and the layer was put at the interface by hand. The potentials have no explicit long-range electrostatics. PET-MAD's energies favour large dipoles more than r²SCAN's do, so it probably exaggerates differences between layers. The slab's free faces can set its gap. The melt's height is fixed by an assumed volume for each oxide, which the added thickness mostly repeats.", "note": "This is one small glass. Its step scatters from glass to glass by 0.6 to 1.2 V, depending on the layer, so only the mean of many is a prediction. A state's shares are as the DFT code divides it among the atoms, and another division would give other shares.", "zero_of_the_shifts": "The blank only adds HfO₂ to HfO₂, which should shift nothing, yet its vacuum step lies 0.26 ± 0.05 V from that of the stack with no layer, for an unknown cause. So the zero of these shifts is unsure by about that much, and those from the blank were mostly more negative than the measured ones.", "threshold_shift_of_all_cells_V": {"mean": -0.67, "standard_error": 0.084, "cells": 128, "mean_from_the_stack_with_no_layer": -0.406}, "r2SCAN": {"vacuum_step_hafnia_less_silica_eV": -0.58, "slab_gap_eV": 2.82, "highest_filled_state_shares": {"O": 0.95, "Si": 0.0, "Hf": 0.03, "W": 0.0, "Ca": 0.02}, "lowest_empty_state_shares": {"O": 0.37, "Si": 0.0, "Hf": 0.05, "W": 0.57, "Ca": 0.0}, "threshold_shift_V": -0.785, "largest_force_left_eV_per_angstrom": 0.066, "dopants": {"Ca": {"effective_coordination_number": 4.06, "oxygen_bond_angstrom": 2.3, "share_of_its_oxygens_on_Si": 0.43, "share_of_its_oxygens_on_Hf": 0.52}, "W": {"effective_coordination_number": 5.12, "oxygen_bond_angstrom": 1.872, "share_of_its_oxygens_on_Si": 0.18, "share_of_its_oxygens_on_Hf": 0.64}}, "Si_O_Si_bridges": 43, "oxygens_on_one_Si": 10, "O_O_bonds": 0}, "structure_from_the_learned_potentials": {"cell_angstrom": [10.5, 10.5, 29.0], "elements": "O O O O O Si Si O Si Si Si Si O O O O O O Si O O O Si O Si Si O Si Si O O O O O O Si O O O O Si O O O O Si Si Si O O O Si Si Si O O O O O O O Si O O O Si O O Si Si O O Hf O O O Hf Hf O O O O Hf O O Hf O O Hf O Hf O O O Hf O O O O O Hf Hf O O O O O O O Hf O O O O O O O Hf Hf Hf Hf O O O O O Hf O O Hf Hf O O Hf Hf O O Hf Hf O Hf Hf O O W Ca O W Ca O O Ca O O O O Ca O Ca O O Ca O O", "tags": "00011101110100101100001110110011101000110001010010101100001001111000111112211211212111211122221112222112222221121112112221112222221211211211122111111111111111111111", "positions_angstrom": [[0.65, 7.372, 8.544], [7.923, 1.244, 8.773], [8.606, 9.774, 5.76], [0.776, 4.67, 17.968], [2.586, 0.177, 11.219], [7.771, 6.814, 9.939], [7.054, 9.508, 6.203], [6.508, 7.136, 10.788], [8.089, 2.825, 9.108], [5.611, 3.334, 11.111], [3.577, 5.791, 7.135], [3.178, 9.741, 12.416], [9.646, 9.429, 8.068], [1.666, 3.479, 5.208], [8.902, 8.0, 10.07], [0.365, 2.667, 7.306], [8.366, 5.632, 13.155], [2.74, 5.884, 11.167], [6.63, 6.561, 6.938], [2.725, 1.775, 6.83], [2.504, 6.864, 6.536], [7.392, 6.573, 8.383], [0.228, 3.101, 10.787], [10.25, 4.017, 12.046], [6.741, 5.246, 13.482], [6.426, 0.661, 8.51], [5.583, 0.434, 9.845], [9.474, 5.458, 11.942], [10.016, 9.482, 6.5], [9.395, 3.806, 5.435], [9.497, 3.083, 9.788], [8.652, 5.555, 10.553], [4.792, 9.68, 11.997], [0.58, 0.2, 6.316], [7.31, 0.031, 11.948], [1.262, 1.297, 7.319], [8.175, 3.65, 7.748], [7.003, 2.709, 5.509], [6.781, 3.218, 10.002], [1.591, 3.724, 10.14], [0.353, 3.848, 6.159], [1.536, 0.612, 8.748], [5.041, 6.431, 7.227], [5.388, 1.908, 11.939], [3.737, 4.37, 6.389], [1.813, 6.759, 12.229], [5.783, 1.675, 5.818], [3.136, 2.977, 5.824], [6.738, 4.292, 14.786], [4.432, 2.27, 5.091], [0.462, 1.522, 11.113], [7.929, 3.869, 6.162], [2.876, 4.712, 10.027], [1.271, 0.342, 10.325], [6.676, 9.743, 7.776], [6.801, 7.912, 6.033], [5.627, 1.62, 7.453], [6.175, 0.134, 5.376], [4.246, 3.891, 10.384], [0.434, 5.36, 6.776], [0.163, 8.031, 6.083], [10.187, 8.508, 9.264], [0.41, 9.452, 10.4], [6.077, 4.396, 12.23], [6.45, 9.451, 16.449], [0.928, 6.899, 6.989], [2.892, 5.455, 8.566], [7.207, 5.324, 6.051], [5.858, 0.339, 11.45], [1.076, 4.3, 16.39], [2.692, 4.18, 16.309], [2.592, 8.211, 12.018], [10.248, 2.782, 18.465], [1.554, 0.169, 21.896], [10.299, 8.275, 23.906], [8.621, 9.208, 17.92], [8.571, 10.441, 19.764], [3.302, 1.586, 22.38], [3.425, 9.099, 20.377], [3.198, 4.164, 19.441], [6.803, 0.216, 23.851], [3.978, 1.74, 16.035], [10.3, 6.834, 22.383], [0.162, 7.899, 16.521], [0.072, 3.038, 16.34], [6.746, 8.04, 17.91], [5.05, 7.949, 22.092], [3.315, 6.586, 20.311], [8.008, 0.167, 16.427], [8.646, 6.651, 18.272], [5.051, 9.422, 23.481], [8.562, 5.421, 21.897], [3.301, 0.217, 23.852], [8.548, 7.947, 22.095], [3.524, 2.725, 17.654], [3.32, 1.166, 20.308], [6.699, 4.045, 19.935], [6.797, 8.275, 23.909], [5.051, 2.7, 22.089], [6.802, 5.465, 23.852], [5.051, 4.172, 23.48], [1.509, 5.27, 19.788], [2.167, 6.255, 13.709], [10.304, 5.466, 23.856], [3.301, 5.467, 23.854], [3.302, 8.277, 23.907], [8.562, 0.169, 21.897], [1.553, 5.419, 21.897], [10.303, 0.215, 23.854], [10.239, 7.864, 18.52], [10.28, 6.62, 20.232], [8.552, 2.698, 22.094], [1.658, 1.843, 18.325], [0.553, 8.356, 13.947], [1.702, 7.005, 18.548], [1.55, 7.947, 22.096], [10.263, 4.059, 20.064], [1.588, 0.297, 19.739], [3.3, 6.837, 22.381], [6.799, 6.836, 22.383], [1.552, 9.422, 23.482], [6.709, 6.556, 20.109], [5.035, 1.475, 18.43], [8.46, 3.919, 18.127], [5.056, 0.173, 21.896], [10.303, 3.025, 23.904], [8.552, 9.421, 23.482], [6.8, 3.026, 23.905], [1.554, 2.698, 22.092], [1.554, 4.171, 23.481], [8.443, 5.265, 19.776], [3.304, 3.025, 23.906], [10.382, 9.397, 19.807], [5.032, 5.227, 19.652], [6.8, 1.588, 22.381], [8.782, 0.01, 14.726], [6.961, 1.88, 16.445], [8.555, 4.171, 23.481], [5.12, 0.044, 19.818], [6.881, 1.344, 20.185], [6.776, 2.615, 18.406], [10.303, 1.584, 22.38], [5.052, 5.422, 21.895], [5.248, 4.006, 17.798], [3.279, 8.046, 18.928], [4.775, 5.806, 15.948], [3.095, 10.126, 13.926], [1.236, 7.312, 15.18], [4.831, 7.235, 11.968], [2.139, 9.43, 18.216], [2.849, 7.752, 15.837], [8.395, 5.217, 16.225], [6.823, 9.353, 19.728], [8.686, 1.301, 18.22], [0.443, 5.539, 15.495], [0.21, 6.574, 11.909], [3.89, 9.979, 16.026], [5.743, 6.457, 13.785], [5.692, 2.287, 14.692], [6.694, 6.617, 16.608], [10.332, 1.38, 20.186], [9.144, 9.705, 12.789], [4.703, 9.143, 18.221], [4.564, 6.741, 18.226]]}, "structure_after_r2SCAN": {"cell_angstrom": [10.5, 10.5, 29.0], "elements": "O O O O O Si Si O Si Si Si Si O O O O O O Si O O O Si O Si Si O Si Si O O O O O O Si O O O O Si O O O O Si Si Si O O O Si Si Si O O O O O O O Si O O O Si O O Si Si O O Hf O O O Hf Hf O O O O Hf O O Hf O O Hf O Hf O O O Hf O O O O O Hf Hf O O O O O O O Hf O O O O O O O Hf Hf Hf Hf O O O O O Hf O O Hf Hf O O Hf Hf O O Hf Hf O Hf Hf O O W Ca O W Ca O O Ca O O O O Ca O Ca O O Ca O O", "tags": "00011101110100101100001110110011101000110001010010101100001001111000111112211211212111211122221112222112222221121112112221112222221211211211122111111111111111111111", "positions_angstrom": [[0.65, 7.372, 8.544], [7.923, 1.244, 8.773], [8.606, 9.774, 5.76], [0.737, 4.815, 17.81], [2.622, 0.208, 11.162], [7.795, 6.799, 9.932], [7.054, 9.508, 6.203], [6.533, 7.083, 10.79], [8.098, 2.823, 9.105], [5.617, 3.347, 11.084], [3.577, 5.791, 7.135], [3.192, 9.767, 12.362], [9.646, 9.429, 8.068], [1.666, 3.479, 5.208], [8.906, 7.998, 10.062], [0.365, 2.667, 7.306], [8.381, 5.672, 13.091], [2.761, 5.884, 11.152], [6.63, 6.561, 6.938], [2.725, 1.775, 6.83], [2.504, 6.864, 6.536], [7.392, 6.573, 8.383], [0.235, 3.098, 10.786], [10.245, 4.011, 12.037], [6.758, 5.297, 13.42], [6.426, 0.661, 8.51], [5.567, 0.442, 9.83], [9.505, 5.469, 11.906], [10.016, 9.482, 6.5], [9.395, 3.806, 5.435], [9.513, 3.06, 9.776], [8.701, 5.542, 10.502], [4.814, 9.706, 11.977], [0.58, 0.2, 6.316], [7.34, 0.071, 11.887], [1.262, 1.297, 7.319], [8.175, 3.65, 7.748], [7.003, 2.709, 5.509], [6.788, 3.23, 9.979], [1.595, 3.719, 10.135], [0.353, 3.848, 6.159], [1.536, 0.612, 8.748], [5.041, 6.431, 7.227], [5.394, 1.923, 11.907], [3.737, 4.37, 6.389], [1.844, 6.8, 12.189], [5.783, 1.675, 5.818], [3.136, 2.977, 5.824], [6.762, 4.373, 14.736], [4.432, 2.27, 5.091], [0.465, 1.517, 11.12], [7.929, 3.869, 6.162], [2.88, 4.71, 10.024], [1.278, 0.346, 10.32], [6.676, 9.743, 7.776], [6.801, 7.912, 6.033], [5.627, 1.62, 7.453], [6.175, 0.134, 5.376], [4.25, 3.886, 10.359], [0.434, 5.36, 6.776], [0.163, 8.031, 6.083], [10.189, 8.508, 9.264], [0.42, 9.457, 10.391], [6.09, 4.392, 12.208], [6.439, 9.539, 16.32], [0.928, 6.899, 6.989], [2.892, 5.455, 8.566], [7.207, 5.324, 6.051], [5.875, 0.36, 11.431], [1.05, 4.446, 16.236], [2.662, 4.316, 16.176], [2.612, 8.248, 11.913], [10.217, 2.912, 18.294], [1.528, 0.323, 21.728], [10.272, 8.428, 23.739], [8.607, 9.327, 17.807], [8.554, 10.586, 19.617], [3.275, 1.74, 22.212], [3.361, 9.245, 20.224], [3.165, 4.309, 19.284], [6.776, 0.37, 23.683], [3.936, 1.886, 15.885], [10.273, 6.988, 22.215], [0.141, 8.062, 16.377], [0.028, 3.201, 16.171], [6.747, 8.125, 17.804], [5.024, 8.103, 21.925], [3.296, 6.735, 20.142], [7.984, 0.265, 16.311], [8.657, 6.777, 18.113], [5.024, 9.576, 23.314], [8.535, 5.574, 21.729], [3.274, 0.371, 23.685], [8.521, 8.1, 21.927], [3.484, 2.854, 17.513], [3.293, 1.327, 20.137], [6.673, 4.192, 19.78], [6.77, 8.429, 23.741], [5.024, 2.854, 21.922], [6.776, 5.619, 23.684], [5.024, 4.326, 23.312], [1.478, 5.406, 19.63], [2.242, 6.359, 13.67], [10.277, 5.62, 23.689], [3.274, 5.621, 23.686], [3.275, 8.43, 23.739], [8.535, 0.323, 21.729], [1.527, 5.573, 21.73], [10.276, 0.368, 23.686], [10.229, 8.014, 18.385], [10.255, 6.76, 20.074], [8.525, 2.852, 21.926], [1.625, 1.979, 18.155], [0.579, 8.471, 13.797], [1.679, 7.14, 18.394], [1.524, 8.101, 21.928], [10.236, 4.193, 19.901], [1.57, 0.438, 19.581], [3.273, 6.991, 22.214], [6.772, 6.99, 22.215], [1.525, 9.576, 23.314], [6.682, 6.717, 19.893], [5.0, 1.606, 18.273], [8.428, 4.046, 17.976], [5.029, 0.327, 21.728], [10.276, 3.179, 23.736], [8.525, 9.575, 23.314], [6.773, 3.18, 23.738], [1.527, 2.851, 21.925], [1.527, 4.325, 23.314], [8.425, 5.393, 19.613], [3.277, 3.179, 23.738], [10.372, 9.544, 19.668], [5.006, 5.358, 19.492], [6.774, 1.742, 22.213], [8.845, 0.124, 14.657], [6.915, 1.967, 16.305], [8.528, 4.325, 23.313], [5.096, 0.184, 19.664], [6.857, 1.496, 20.016], [6.743, 2.748, 18.244], [10.276, 1.738, 22.212], [5.026, 5.576, 21.728], [5.212, 4.14, 17.647], [3.254, 8.182, 18.77], [4.776, 5.896, 15.859], [3.072, 10.162, 13.86], [1.243, 7.462, 15.076], [4.832, 7.294, 11.919], [2.12, 9.582, 18.055], [2.836, 7.895, 15.77], [8.432, 5.359, 16.099], [6.804, 9.512, 19.586], [8.67, 1.431, 18.06], [0.428, 5.701, 15.355], [0.248, 6.564, 11.87], [3.883, 10.12, 15.958], [5.761, 6.51, 13.698], [5.662, 2.406, 14.575], [6.693, 6.715, 16.496], [10.308, 1.528, 20.023], [9.229, 9.847, 12.746], [4.684, 9.278, 18.097], [4.537, 6.875, 18.07]]}, "run_times": ["melt and quench of 2 cells with the learned potential PET-MAD, 64 runs (164 atoms): 2,000 to 4,723 s each on 4 vCPUs (AMD EPYC, Intel Xeon).", "r²SCAN relaxation, 128 runs (164 atoms): 108 to 701 s each on 16 vCPUs (AMD EPYC, Intel Xeon).", "HSE06 single point, 4 runs (164 atoms): 412 to 460 s each on 16 vCPUs (AMD EPYC)."]}